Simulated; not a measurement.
{"material": "amorphous SiO₂/largely crystalline HfO₂ with an oxide layer of 75% Ca and 25% V", "family": "dipole layers between amorphous silica and largely crystalline hafnia", "design": {"dopant": "Ca", "codopant": "V", "share": 25}, "added_cations_1e14_per_cm2": {"Ca": 5.44, "V": 1.81}, "method": "Learned potentials made this structure. NEP89 quenched the two films, and PET-MAD relaxed them, and then, with every mass set to 25 u, melted the middle of the stack at 5000 K, held it at 3200 K for 4.5 ps, cooled it to 1400 K in 9 ps and then to 100 K, and relaxed it. r²SCAN at 500 eV (PAW, Γ point, dipole correction) then relaxed it for up to 12 steps, towards 0.12 eV/Å. Atoms tagged 0 stayed where the potentials put them, and those tagged 2 moved as one body. The undoped stacks' and crystalline oxides' values were calculated beforehand in the DFT code, with the same PAW files. A threshold shift is the vacuum step of a blank, which is the same stack with a layer of HfO₂, less this stack's.", "check_against_measurements": "This method missed its check: for six elements, differences between mean shifts were 0.32 V off, where 0.25 was allowed and predicting no change gives 0.44. That supports a large change's direction, and not its size. The other quantities are unchecked. No measured shift was compared for Ca. No measured shift was compared for V.", "limits": "There is no silicon channel, gate metal or fixed charge, and the layer was put at the interface by hand. The potentials have no explicit long-range electrostatics. PET-MAD's energies favour large dipoles more than r²SCAN's do, so it probably exaggerates differences between layers. The slab's free faces can set its gap. The melt's height is fixed by an assumed volume for each oxide, which the added thickness mostly repeats.", "note": "This is one small glass. Its step scatters from glass to glass by 0.6 to 1.2 V, depending on the layer, so only the mean of many is a prediction. A state's shares are as the DFT code divides it among the atoms, and another division would give other shares.", "zero_of_the_shifts": "The blank only adds HfO₂ to HfO₂, which should shift nothing, yet its vacuum step lies 0.26 ± 0.05 V from that of the stack with no layer, for an unknown cause. So the zero of these shifts is unsure by about that much, and those from the blank were mostly more negative than the measured ones.", "threshold_shift_of_all_cells_V": {"mean": -0.585, "standard_error": 0.078, "cells": 127, "mean_from_the_stack_with_no_layer": -0.326}, "r2SCAN": {"vacuum_step_hafnia_less_silica_eV": -1.85, "slab_gap_eV": 1.764, "highest_filled_state_shares": {"O": 0.94, "Si": 0.04, "Hf": 0.0, "Ca": 0.02, "V": 0.01}, "lowest_empty_state_shares": {"O": 0.24, "Si": 0.02, "Hf": 0.0, "Ca": 0.0, "V": 0.74}, "threshold_shift_V": 0.436, "largest_force_left_eV_per_angstrom": 0.1, "dopants": {"Ca": {"effective_coordination_number": 4.84, "oxygen_bond_angstrom": 2.347, "share_of_its_oxygens_on_Si": 0.7, "share_of_its_oxygens_on_Hf": 0.37}, "V": {"effective_coordination_number": 4.1, "oxygen_bond_angstrom": 1.763, "share_of_its_oxygens_on_Si": 0.4, "share_of_its_oxygens_on_Hf": 0.4}}, "Si_O_Si_bridges": 41, "oxygens_on_one_Si": 15, "O_O_bonds": 0}, "structure_from_the_learned_potentials": {"cell_angstrom": [10.5, 10.5, 29.0], "elements": "O O O O O Si Si O Si Si Si O Si Si O O O Si O Si Si O O Si Si Si O O O O O Si O O O O O O O O Si O O O Si O O O O O O O O Si O O O Si Si O Si Si Si O Si O Si O O O O O Hf O O O Hf O Hf O O O O O O O Hf O O O Hf Hf O O O O Hf O O O O O O Hf Hf O Hf O Hf O O Hf O O Hf Hf O O Hf O Hf O Hf O Hf O Hf O O Hf O Hf O O Hf O O O O O O O Hf Hf Ca O Ca O Ca V O Ca O O O O O Ca O O V Ca O", "tags": "1010110000001111001011010011000100110011101000010101110010110100101101102112222212121122122122212121111111122221112221122112111222121212212112111111111111111111111", "positions_angstrom": [[9.692, 7.176, 10.135], [6.463, 9.793, 5.317], [8.538, 5.649, 12.44], [7.145, 3.904, 5.698], [9.179, 2.493, 12.599], [9.342, 0.766, 9.087], [5.062, 9.721, 6.155], [4.737, 3.018, 6.241], [2.286, 0.317, 6.235], [1.471, 7.931, 7.504], [6.609, 5.971, 8.59], [3.157, 4.156, 7.971], [1.901, 5.016, 12.15], [9.806, 5.804, 13.515], [1.304, 8.159, 9.098], [5.982, 4.324, 14.065], [5.326, 6.929, 8.216], [5.747, 4.28, 6.433], [0.763, 8.745, 11.678], [3.699, 2.698, 7.431], [0.16, 8.521, 10.245], [5.137, 3.749, 10.712], [3.79, 0.089, 5.599], [5.886, 2.877, 14.738], [8.681, 3.822, 6.266], [6.807, 9.943, 8.584], [9.874, 9.913, 9.772], [9.368, 0.565, 17.925], [4.597, 8.189, 6.045], [6.177, 4.528, 7.984], [0.676, 4.201, 8.61], [4.298, 2.46, 10.221], [8.748, 3.639, 7.886], [8.982, 10.395, 5.378], [1.354, 3.502, 12.613], [6.906, 6.02, 10.184], [1.889, 9.407, 6.946], [8.011, 6.479, 7.87], [9.744, 2.195, 9.79], [7.684, 0.732, 9.078], [2.126, 4.062, 9.286], [4.516, 2.015, 8.65], [6.144, 1.89, 13.411], [9.978, 0.842, 7.594], [9.97, 1.032, 5.978], [5.452, 10.163, 7.694], [8.366, 7.775, 5.555], [2.654, 2.766, 10.136], [2.732, 6.909, 7.252], [0.292, 9.946, 15.944], [0.962, 0.732, 5.371], [4.198, 0.184, 13.672], [4.641, 1.238, 11.25], [0.738, 0.883, 15.329], [9.45, 2.54, 5.619], [2.49, 1.681, 7.108], [6.376, 10.02, 12.281], [7.912, 9.303, 5.896], [6.454, 8.608, 11.447], [6.338, 9.054, 9.855], [9.066, 6.73, 6.61], [8.477, 6.432, 10.922], [4.341, 6.862, 6.906], [4.889, 5.607, 6.001], [5.311, 0.678, 12.626], [9.337, 5.275, 5.928], [9.678, 3.734, 9.197], [7.871, 7.875, 11.615], [0.046, 7.358, 6.94], [2.192, 5.204, 10.483], [9.001, 4.705, 10.282], [7.828, 9.237, 7.53], [9.635, 9.5, 22.143], [1.624, 9.674, 19.161], [6.83, 6.07, 19.828], [0.247, 0.751, 21.863], [6.966, 7.75, 23.234], [5.815, 2.5, 23.673], [4.375, 2.499, 22.154], [3.007, 9.492, 23.616], [5.519, 9.883, 16.363], [0.562, 6.001, 23.679], [2.18, 1.237, 15.949], [5.815, 6.004, 23.673], [6.92, 9.472, 19.753], [3.983, 0.776, 17.858], [6.967, 4.251, 23.239], [3.005, 5.995, 23.627], [1.559, 6.064, 19.816], [0.248, 4.249, 21.866], [9.632, 2.501, 22.146], [2.647, 7.826, 19.561], [2.97, 0.749, 21.668], [5.495, 4.249, 21.857], [3.006, 2.491, 23.632], [3.001, 8.719, 15.457], [9.633, 6.001, 22.142], [4.204, 2.498, 19.955], [0.563, 2.498, 23.683], [9.399, 6.032, 20.027], [3.945, 4.1, 17.829], [1.37, 4.484, 17.827], [9.746, 7.045, 14.469], [5.329, 2.506, 17.666], [0.149, 5.97, 18.318], [3.973, 7.888, 18.083], [0.003, 9.422, 17.951], [5.496, 7.747, 21.848], [4.378, 5.997, 22.153], [2.972, 7.737, 21.667], [8.254, 2.504, 23.611], [7.982, 7.746, 19.512], [6.819, 2.649, 16.063], [4.097, 5.986, 19.89], [1.715, 7.746, 23.252], [1.713, 4.246, 23.259], [8.223, 4.25, 21.654], [9.457, 9.448, 19.966], [5.359, 5.992, 18.32], [8.222, 0.755, 21.654], [6.964, 0.751, 23.236], [6.541, 1.112, 18.485], [2.864, 0.904, 19.578], [8.254, 9.501, 23.604], [2.644, 4.167, 19.45], [8.822, 2.545, 19.886], [8.187, 0.626, 19.557], [2.97, 4.238, 21.675], [0.564, 9.498, 23.68], [4.38, 9.497, 22.145], [0.662, 0.93, 13.695], [1.715, 0.747, 23.254], [1.521, 7.525, 17.661], [0.251, 7.751, 21.858], [8.052, 4.433, 19.563], [5.815, 9.5, 23.666], [8.255, 6.004, 23.606], [1.64, 2.41, 19.509], [8.225, 7.748, 21.651], [6.495, 7.709, 18.024], [9.423, 7.734, 18.005], [5.493, 0.751, 21.852], [3.912, 0.165, 15.605], [5.453, 9.516, 18.325], [2.406, 3.722, 16.038], [4.1, 9.523, 20.014], [8.87, 2.663, 16.967], [4.496, 2.383, 15.567], [4.417, 5.987, 10.748], [10.487, 2.727, 13.501], [5.293, 7.606, 11.992], [7.188, 3.711, 11.919], [6.425, 4.094, 18.362], [4.57, 6.384, 16.289], [9.127, 4.679, 17.9], [9.979, 4.331, 14.244], [3.317, 5.443, 12.75], [4.989, 6.333, 13.971], [0.675, 5.97, 12.582], [2.173, 6.127, 15.515], [2.989, 7.262, 16.386], [0.648, 8.6, 13.779], [10.414, 2.293, 15.485]]}, "structure_after_r2SCAN": {"cell_angstrom": [10.5, 10.5, 29.0], "elements": "O O O O O Si Si O Si Si Si O Si Si O O O Si O Si Si O O Si Si Si O O O O O Si O O O O O O O O Si O O O Si O O O O O O O O Si O O O Si Si O Si Si Si O Si O Si O O O O O Hf O O O Hf O Hf O O O O O O O Hf O O O Hf Hf O O O O Hf O O O O O O Hf Hf O Hf O Hf O O Hf O O Hf Hf O O Hf O Hf O Hf O Hf O Hf O O Hf O Hf O O Hf O O O O O O O Hf Hf Ca O Ca O Ca V O Ca O O O O O Ca O O V Ca O", "tags": "1010110000001111001011010011000100110011101000010101110010110100101101102112222212121122122122212121111111122221112221122112111222121212212112111111111111111111111", "positions_angstrom": [[9.681, 7.226, 10.134], [6.463, 9.793, 5.317], [8.559, 5.673, 12.43], [7.145, 3.904, 5.698], [9.044, 2.693, 12.239], [9.348, 0.775, 9.084], [5.062, 9.721, 6.155], [4.737, 3.018, 6.241], [2.286, 0.317, 6.235], [1.471, 7.931, 7.504], [6.609, 5.971, 8.59], [3.157, 4.156, 7.971], [1.845, 5.146, 12.067], [9.776, 5.763, 13.548], [1.312, 8.161, 9.092], [5.973, 4.498, 13.705], [5.326, 6.929, 8.216], [5.747, 4.28, 6.433], [0.834, 8.733, 11.647], [3.699, 2.698, 7.431], [0.181, 8.546, 10.235], [5.02, 3.952, 10.581], [3.79, 0.089, 5.599], [5.827, 3.111, 14.48], [8.681, 3.822, 6.266], [6.807, 9.943, 8.584], [9.889, 9.933, 9.782], [9.168, 0.995, 17.404], [4.597, 8.189, 6.045], [6.177, 4.528, 7.984], [0.676, 4.201, 8.61], [4.304, 2.574, 10.164], [8.748, 3.639, 7.886], [8.982, 10.395, 5.378], [1.297, 3.642, 12.455], [6.917, 6.032, 10.186], [1.889, 9.407, 6.946], [8.011, 6.479, 7.87], [9.77, 2.207, 9.762], [7.689, 0.734, 9.078], [2.124, 4.087, 9.276], [4.516, 2.015, 8.65], [6.215, 2.002, 13.309], [9.978, 0.842, 7.594], [9.97, 1.032, 5.978], [5.452, 10.163, 7.694], [8.366, 7.775, 5.555], [2.65, 2.806, 10.14], [2.732, 6.909, 7.252], [0.17, 10.006, 15.463], [0.962, 0.732, 5.371], [4.108, 0.458, 13.366], [4.902, 1.392, 11.088], [0.502, 0.937, 14.811], [9.45, 2.54, 5.619], [2.49, 1.681, 7.108], [6.422, 10.08, 12.261], [7.912, 9.303, 5.896], [6.47, 8.667, 11.43], [6.366, 9.047, 9.838], [9.066, 6.73, 6.61], [8.489, 6.46, 10.919], [4.341, 6.862, 6.906], [4.889, 5.607, 6.001], [5.403, 0.803, 12.503], [9.337, 5.275, 5.928], [9.685, 3.746, 9.186], [7.853, 7.88, 11.646], [0.046, 7.358, 6.94], [2.146, 5.298, 10.412], [9.019, 4.756, 10.243], [7.828, 9.237, 7.53], [9.406, 9.981, 21.633], [1.4, 10.105, 18.703], [6.624, 6.553, 19.391], [0.018, 1.231, 21.354], [6.737, 8.23, 22.724], [5.586, 2.981, 23.164], [4.146, 2.979, 21.644], [2.778, 9.972, 23.106], [5.305, 10.356, 15.969], [0.334, 6.481, 23.169], [1.812, 1.588, 15.512], [5.586, 6.484, 23.164], [6.748, 9.935, 19.309], [3.701, 1.218, 17.406], [6.738, 4.731, 22.729], [2.776, 6.475, 23.117], [1.308, 6.466, 19.227], [0.019, 4.729, 21.357], [9.403, 2.981, 21.636], [2.404, 8.234, 19.079], [2.74, 1.229, 21.158], [5.266, 4.729, 21.348], [2.777, 2.971, 23.122], [2.81, 9.146, 15.052], [9.404, 6.481, 21.632], [3.949, 2.96, 19.43], [0.334, 2.978, 23.173], [9.198, 6.477, 19.496], [3.624, 4.543, 17.331], [1.016, 4.828, 17.25], [9.711, 6.899, 14.639], [5.048, 2.963, 17.346], [-0.124, 6.407, 17.693], [3.755, 8.349, 17.632], [-0.22, 9.848, 17.495], [5.267, 8.227, 21.338], [4.149, 6.477, 21.643], [2.744, 8.217, 21.158], [8.025, 2.984, 23.101], [7.78, 8.208, 19.025], [6.663, 3.037, 15.867], [3.846, 6.484, 19.431], [1.486, 8.226, 22.743], [1.484, 4.726, 22.749], [7.994, 4.731, 21.144], [9.255, 9.921, 19.476], [5.154, 6.477, 17.909], [7.994, 1.235, 21.144], [6.734, 1.231, 22.727], [6.232, 1.537, 18.162], [2.58, 1.328, 19.096], [8.025, 9.981, 23.094], [2.33, 4.594, 18.918], [8.626, 3.025, 19.363], [7.99, 1.109, 19.037], [2.741, 4.718, 21.165], [0.335, 9.978, 23.171], [4.151, 9.977, 21.635], [0.658, 1.069, 13.178], [1.486, 1.227, 22.745], [1.328, 7.968, 17.168], [0.022, 8.231, 21.349], [7.816, 4.899, 19.055], [5.586, 9.981, 23.157], [8.026, 6.485, 23.096], [1.362, 2.845, 19.039], [7.996, 8.229, 21.142], [6.274, 8.19, 17.596], [9.188, 8.199, 17.505], [5.264, 1.231, 21.342], [3.671, 0.609, 15.25], [5.256, 10.012, 17.921], [2.226, 4.212, 15.456], [3.87, 10.0, 19.536], [8.907, 3.205, 16.377], [4.34, 2.734, 15.188], [4.314, 6.179, 10.624], [10.365, 2.734, 13.132], [5.239, 7.728, 11.89], [7.076, 3.852, 11.68], [6.101, 4.574, 18.009], [4.432, 6.804, 15.911], [8.774, 5.208, 17.35], [10.026, 4.284, 14.23], [3.249, 5.574, 12.697], [5.042, 6.505, 13.764], [0.623, 6.082, 12.6], [2.037, 6.598, 15.082], [2.85, 7.722, 15.985], [0.714, 8.358, 13.724], [9.783, 1.99, 14.838]]}, "run_times": ["melt and quench of 2 cells with the learned potential PET-MAD, 64 runs (163 atoms): 2,409 to 5,309 s each on 4 vCPUs (AMD EPYC, Intel Xeon).", "r²SCAN relaxation, 127 runs (163 atoms): 123 to 1,104 s each on 16 vCPUs (AMD EPYC, Intel Xeon).", "HSE06 single point, 4 runs (163 atoms): 705 to 958 s each on 16 vCPUs (AMD EPYC, Intel Xeon)."]}